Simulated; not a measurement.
{"material": "β-AlIn₀.₂₅Ga₀.₇₅O₃/β-Al₀.₂₅In₀.₂₅Ga₁.₅O₃ on β-Ga₂O₃(010)", "family": "junctions of β-Ga₂O₃'s alloys", "design": {"substrate": "beta-Ga2O3", "face": "010", "first": "beta-AlIn0.25Ga0.75O3", "second": "beta-Al0.25In0.25Ga1.5O3"}, "junction": "β-AlIn₀.₂₅Ga₀.₇₅O₃/β-Al₀.₂₅In₀.₂₅Ga₁.₅O₃ on β-Ga₂O₃(010)", "structure": "β-gallia", "substrate": "β-Ga₂O₃", "face": "(010)", "method": {"program": "dft", "version": "0.2.0 for most permittivities and relaxations of superlattices", "settings": "PAW at 520 eV. Each layer is relaxed in r²SCAN as a strained bulk crystal. Its band edges are those of a dielectric-dependent hybrid, which is PBE0 with its share of exact exchange set once to the inverse of the layer's electronic permittivity in r²SCAN. r²SCAN adds the shifts from a finer k-mesh and from spin–orbit coupling. The potentials at the atoms of an r²SCAN superlattice line up the two layers, whose middles are held while the interfaces relax, and the barriers are the mean of its two interfaces'."}, "check_against_measurements": {"summary": "The barrier for electrons was compared with 10 measured junctions of β-(Al,Ga)₂O₃ on β-Ga₂O₃ (Bhuiyan et al., 2020, 2021 and 2023; Wakabayashi et al., 2018), each a valence offset from photoemission plus measured gaps, with up to 52% Al, which was rounded to eighths. Its mean error was 0.07 eV in a value and 0.12 eV in a change between two junctions, but nine of the ten come from one laboratory and are uncertain by 0.15 to 0.2 eV, and four are on (100), which isn't offered here since its calculated value depends by up to 0.2 eV on where the alloy's cell is cut. The barrier for holes, on which the type of alignment rests, failed its check, and the face's effect, alloys with In or more Al, other substrates and the gaps are unchecked.", "properties": {"barrier for electrons": {"bar": "met", "least_change_taken_as_resolved": "0.2 eV"}}, "failed": {"barrier for holes": "an error in a change of 0.133 eV, against a bar of 0.06 and 0.125 for predicting no change"}}, "warnings": "An alloy is one small ordered cell, the interfaces are undoped, and the atoms don't vibrate. Whether a layer could be grown, or would relax its strain, separate or take another structure, is untested.", "definitions": "The barrier for electrons is the second layer's conduction edge less the first's, and that for holes is the first's valence edge less the second's. Of the four methods, the last is the result, and the only one that the check against measurements speaks of. The substrate only sets the lattice in the plane. Strain is positive under tension, against a lattice that in an alloy is interpolated linearly between calculated ones.", "barriers_from_the_first_layer_into_the_second_eV": {"r²SCAN": {"electrons": -0.576, "holes": 0.101}, "HSE06": {"electrons": -0.534, "holes": 0.071}, "dielectric-dependent hybrid": {"electrons": -0.622, "holes": -0.095}, "that hybrid with spin–orbit coupling": {"electrons": -0.622, "holes": -0.095}}, "calculated_alignment": "between straddling and staggered, as one barrier is under 0.1 eV", "layers": [{"material": "β-AlIn₀.₂₅Ga₀.₇₅O₃", "is_an_ordered_model_of_an_alloy": true, "strains_along_the_cell_vectors_in_the_plane_percent": [0.73, 0.34], "principal_strains_in_the_plane_percent": [0.07, 0.84], "strain_along_the_growth_percent": -0.52, "mean_bonds_A": {"In–O": 2.131, "Al–O": 1.952, "Ga–O in tetrahedra": 1.841, "Al–O in tetrahedra": 1.796}, "electronic_permittivity_r2scan": 3.4, "share_of_exact_exchange": 0.294, "orbitals_of_the_edges_r2scan": {"valence": {"O 2p": 0.98, "Al 3p": 0.007}, "conduction": {"O 2s": 0.285, "O 2p": 0.092, "In 5s": 0.166, "Al 3s": 0.137, "Al 3p": 0.008, "Ga 4s": 0.296, "Ga 4p": 0.013}}, "gap_eV": {"r²SCAN": 3.441, "HSE06": 4.546, "dielectric-dependent hybrid": 5.732, "that hybrid with spin–orbit coupling": 5.733}, "structure_before_relaxing_A": {"symbols": ["O", "O", "O", "O", "O", "O", "O", "O", "O", "O", "O", "O", "In", "Al", "Al", "Al", "Ga", "Al", "Ga", "Ga"], "cell": [[5.809, 0.0, 0.0], [-2.925066, 11.899769, 0.0], [0.0, 0.0, 3.012804]], "positions": [[0.156354, 1.963462, 0.0], [2.764431, 2.05866, 0.0], [0.04208, 5.902285, 0.0], [2.841854, 5.997484, 0.0], [0.119503, 9.841109, 0.0], [2.72758, 9.936307, 0.0], [4.304387, 0.047599, 1.506402], [1.582036, 3.891225, 1.506402], [4.190113, 3.986423, 1.506402], [-1.306179, 7.913346, 1.506402], [1.301898, 8.008545, 1.506402], [-1.420453, 11.85217, 1.506402], [2.990452, 4.045922, 0.0], [-0.106518, 7.853848, 0.0], [1.356015, 1.903963, 1.506402], [1.527919, 9.995806, 1.506402], [4.354899, 1.070979, 0.0], [-1.470965, 10.82879, 0.0], [-0.008432, 4.878905, 1.506402], [2.892366, 7.020864, 1.506402]]}, "structure_after_relaxing_A": {"symbols": ["O", "O", "O", "O", "O", "O", "O", "O", "O", "O", "O", "O", "In", "Al", "Al", "Al", "Ga", "Al", "Ga", "Ga"], "cell": [[5.809, 0.0, 0.0], [-2.925066, 11.899769, 0.0], [0.0, 0.0, 3.005435]], "positions": [[0.178785, 1.755214, -0.0], [2.671347, 1.874483, 0.0], [0.100165, 6.05882, -0.0], [2.87577, 6.191707, -0.0], [0.088729, 9.864299, 0.0], [2.702485, 9.982857, 0.0], [4.273405, -0.05353, 1.502718], [1.440109, 3.761839, 1.502718], [4.373211, 3.946846, 1.502718], [-1.20286, 7.980113, 1.502718], [1.291338, 8.136985, 1.502718], [-1.465114, 11.731685, 1.502718], [2.954364, 4.066224, 0.0], [-0.051966, 7.949889, -0.0], [1.311528, 1.721195, 1.502718], [1.49962, 10.028781, 1.502718], [4.322254, 0.987859, 0.0], [-1.497701, 10.780213, 0.0], [0.039388, 4.991616, 1.502718], [2.934486, 7.240595, 1.502718]]}}, {"material": "β-Al₀.₂₅In₀.₂₅Ga₁.₅O₃", "is_an_ordered_model_of_an_alloy": true, "strains_along_the_cell_vectors_in_the_plane_percent": [-0.5, -1.02], "principal_strains_in_the_plane_percent": [-1.34, -0.37], "strain_along_the_growth_percent": 0.46, "mean_bonds_A": {"In–O": 2.131, "Ga–O": 2.003, "Al–O": 1.948, "Ga–O in tetrahedra": 1.842}, "electronic_permittivity_r2scan": 3.69, "share_of_exact_exchange": 0.271, "orbitals_of_the_edges_r2scan": {"valence": {"O 2p": 0.985, "Ga 3d": 0.011}, "conduction": {"O 2s": 0.306, "O 2p": 0.038, "In 5s": 0.12, "Ga 4s": 0.487, "Ga 4p": 0.011, "Al 3s": 0.038}}, "gap_eV": {"r²SCAN": 2.966, "HSE06": 4.083, "dielectric-dependent hybrid": 5.015, "that hybrid with spin–orbit coupling": 5.016}, "structure_before_relaxing_A": {"symbols": ["O", "O", "O", "O", "O", "O", "O", "O", "O", "O", "O", "O", "In", "Ga", "Ga", "Al", "Ga", "Ga", "Ga", "Ga"], "cell": [[5.809, 0.0, 0.0], [-2.925066, 11.899769, 0.0], [0.0, 0.0, 3.08582]], "positions": [[0.156354, 1.963462, 0.0], [2.764431, 2.05866, 0.0], [0.04208, 5.902285, 0.0], [2.841854, 5.997484, 0.0], [0.119503, 9.841109, 0.0], [2.72758, 9.936307, 0.0], [4.304387, 0.047599, 1.54291], [1.582036, 3.891225, 1.54291], [4.190113, 3.986423, 1.54291], [-1.306179, 7.913346, 1.54291], [1.301898, 8.008545, 1.54291], [-1.420453, 11.85217, 1.54291], [2.990452, 4.045922, 0.0], [-0.106518, 7.853848, 0.0], [1.356015, 1.903963, 1.54291], [1.527919, 9.995806, 1.54291], [4.354899, 1.070979, 0.0], [-1.470965, 10.82879, 0.0], [-0.008432, 4.878905, 1.54291], [2.892366, 7.020864, 1.54291]]}, "structure_after_relaxing_A": {"symbols": ["O", "O", "O", "O", "O", "O", "O", "O", "O", "O", "O", "O", "In", "Ga", "Ga", "Al", "Ga", "Ga", "Ga", "Ga"], "cell": [[5.809, 0.0, 0.0], [-2.925066, 11.899769, 0.0], [0.0, 0.0, 3.084163]], "positions": [[0.108369, 1.820526, 0.0], [2.705071, 1.898684, 0.0], [0.097661, 5.990014, 0.0], [2.887297, 6.192791, 0.0], [0.155158, 9.88106, 0.0], [2.656668, 9.942785, 0.0], [4.295977, -0.058725, 1.542082], [1.487696, 3.821811, 1.542082], [4.365185, 3.966412, 1.542082], [-1.253187, 8.006634, 1.542082], [1.317648, 8.125497, 1.542082], [-1.466552, 11.758752, 1.542082], [2.988538, 4.06399, 0.0], [-0.062183, 7.920304, 0.0], [1.283253, 1.776055, 1.542082], [1.506962, 10.015277, 1.542082], [4.30332, 0.946083, 0.0], [-1.503131, 10.758053, 0.0], [0.044103, 4.976214, 1.542082], [2.921489, 7.195474, 1.542082]]}}], "superlattice": {"thicknesses_A": {"β-Al₀.₂₅In₀.₂₅Ga₁.₅O₃": 10.8, "β-AlIn₀.₂₅Ga₀.₇₅O₃": 10.5}, "atoms_held": [2, 5, 9, 12, 16, 19, 22, 25, 29, 32, 36, 39, 44, 47, 50, 53, 58, 61, 64, 67, 71, 74, 78, 81, 85, 88, 93, 96, 100, 103, 107, 110, 113, 116, 121, 124, 127, 130, 135, 138], "structure_before_relaxing_A": {"symbols": ["O", "O", "O", "O", "O", "O", "O", "O", "O", "O", "O", "O", "O", "O", "O", "O", "O", "O", "O", "O", "O", "O", "O", "O", "O", "O", "O", "O", "O", "O", "O", "O", "O", "O", "O", "O", "O", "O", "O", "O", "O", "O", "In", "In", "In", "In", "Ga", "Ga", "Ga", "Ga", "Ga", "Ga", "Al", "Al", "Al", "Al", "Ga", "Ga", "Ga", "Ga", "Ga", "Ga", "Ga", "Ga", "Ga", "Ga", "Ga", "Ga", "Ga", "Ga", "O", "O", "O", "O", "O", "O", "O", "O", "O", "O", "O", "O", "O", "O", "O", "O", "O", "O", "O", "O", "O", "O", "O", "O", "O", "O", "O", "O", "O", "O", "O", "O", "O", "O", "O", "O", "O", "O", "O", "O", "O", "O", "In", "In", "In", "Al", "Al", "Al", "Al", "Al", "Al", "Al", "Al", "Al", "Al", "Al", "Ga", "Ga", "Ga", "Al", "Al", "Al", "Al", "Ga", "Ga", "Ga", "Ga", "Ga", "Ga", "Ga"], "cell": [[5.809, 0.0, 0.0], [-2.925066, 11.899769, 0.0], [0.0, 0.0, 21.313593]], "positions": [[0.108369, 1.820526, -0.0], [0.108369, 1.820526, 3.084163], [0.108369, 1.820526, 6.168326], [0.108369, 1.820526, 9.252489], [2.705071, 1.898684, 3.084163], [2.705071, 1.898684, 6.168326], [2.705071, 1.898684, 9.252489], [0.097661, 5.990014, -0.0], [0.097661, 5.990014, 3.084163], [0.097661, 5.990014, 6.168326], [0.097661, 5.990014, 9.252489], [2.887297, 6.192791, 3.084163], [2.887297, 6.192791, 6.168326], [2.887297, 6.192791, 9.252489], [0.155158, 9.88106, -0.0], [0.155158, 9.88106, 3.084163], [0.155158, 9.88106, 6.168326], [0.155158, 9.88106, 9.252489], [2.656668, 9.942785, 3.084163], [2.656668, 9.942785, 6.168326], [2.656668, 9.942785, 9.252489], [1.370911, 11.841044, 1.542082], [1.370911, 11.841044, 4.626245], [1.370911, 11.841044, 7.710408], [1.487696, 3.821811, 1.542082], [1.487696, 3.821811, 4.626245], [1.487696, 3.821811, 7.710408], [1.487696, 3.821811, 10.794571], [4.365185, 3.966412, 1.542082], [4.365185, 3.966412, 4.626245], [4.365185, 3.966412, 7.710408], [-1.253187, 8.006634, 1.542082], [-1.253187, 8.006634, 4.626245], [-1.253187, 8.006634, 7.710408], [-1.253187, 8.006634, 10.794571], [1.317648, 8.125497, 1.542082], [1.317648, 8.125497, 4.626245], [1.317648, 8.125497, 7.710408], [-1.466552, 11.758752, 1.542082], [-1.466552, 11.758752, 4.626245], [-1.466552, 11.758752, 7.710408], [-1.466552, 11.758752, 10.794571], [2.988538, 4.06399, -0.0], [2.988538, 4.06399, 3.084163], [2.988538, 4.06399, 6.168326], [2.988538, 4.06399, 9.252489], [-0.062183, 7.920304, 3.084163], [-0.062183, 7.920304, 6.168326], [-0.062183, 7.920304, 9.252489], [1.283253, 1.776055, 1.542082], [1.283253, 1.776055, 4.626245], [1.283253, 1.776055, 7.710408], [1.506962, 10.015277, 1.542082], [1.506962, 10.015277, 4.626245], [1.506962, 10.015277, 7.710408], [1.506962, 10.015277, 10.794571], [4.30332, 0.946083, -0.0], [4.30332, 0.946083, 3.084163], [4.30332, 0.946083, 6.168326], [4.30332, 0.946083, 9.252489], [-1.503131, 10.758053, 3.084163], [-1.503131, 10.758053, 6.168326], [-1.503131, 10.758053, 9.252489], [0.044103, 4.976214, 1.542082], [0.044103, 4.976214, 4.626245], [0.044103, 4.976214, 7.710408], [2.921489, 7.195474, 1.542082], [2.921489, 7.195474, 4.626245], [2.921489, 7.195474, 7.710408], [2.921489, 7.195474, 10.794571], [0.178785, 1.755214, 12.297288], [0.178785, 1.755214, 15.302723], [0.178785, 1.755214, 18.308158], [2.671347, 1.874483, 12.297288], [2.671347, 1.874483, 15.302723], [2.671347, 1.874483, 18.308158], [2.671347, 1.874483, -0.0], [0.100165, 6.05882, 12.297288], [0.100165, 6.05882, 15.302723], [0.100165, 6.05882, 18.308158], [2.87577, 6.191707, 12.297288], [2.87577, 6.191707, 15.302723], [2.87577, 6.191707, 18.308158], [2.87577, 6.191707, -0.0], [0.088729, 9.864299, 12.297288], [0.088729, 9.864299, 15.302723], [0.088729, 9.864299, 18.308158], [2.702485, 9.982857, 12.297288], [2.702485, 9.982857, 15.302723], [2.702485, 9.982857, 18.308158], [2.702485, 9.982857, -0.0], [1.348339, 11.846239, 10.794571], [1.348339, 11.846239, 13.800006], [1.348339, 11.846239, 16.805441], [1.348339, 11.846239, 19.810876], [1.440109, 3.761839, 13.800006], [1.440109, 3.761839, 16.805441], [1.440109, 3.761839, 19.810876], [4.373211, 3.946846, 10.794571], [4.373211, 3.946846, 13.800006], [4.373211, 3.946846, 16.805441], [4.373211, 3.946846, 19.810876], [-1.20286, 7.980113, 13.800006], [-1.20286, 7.980113, 16.805441], [-1.20286, 7.980113, 19.810876], [1.291338, 8.136985, 10.794571], [1.291338, 8.136985, 13.800006], [1.291338, 8.136985, 16.805441], [1.291338, 8.136985, 19.810876], [-1.465114, 11.731685, 13.800006], [-1.465114, 11.731685, 16.805441], [-1.465114, 11.731685, 19.810876], [2.954364, 4.066224, 12.297288], [2.954364, 4.066224, 15.302723], [2.954364, 4.066224, 18.308158], [-0.051966, 7.949889, 12.297288], [-0.051966, 7.949889, 15.302723], [-0.051966, 7.949889, 18.308158], [-0.051966, 7.949889, -0.0], [1.311528, 1.721195, 10.794571], [1.311528, 1.721195, 13.800006], [1.311528, 1.721195, 16.805441], [1.311528, 1.721195, 19.810876], [1.49962, 10.028781, 13.800006], [1.49962, 10.028781, 16.805441], [1.49962, 10.028781, 19.810876], [4.322254, 0.987859, 12.297288], [4.322254, 0.987859, 15.302723], [4.322254, 0.987859, 18.308158], [-1.497701, 10.780213, 12.297288], [-1.497701, 10.780213, 15.302723], [-1.497701, 10.780213, 18.308158], [-1.497701, 10.780213, -0.0], [0.039388, 4.991616, 10.794571], [0.039388, 4.991616, 13.800006], [0.039388, 4.991616, 16.805441], [0.039388, 4.991616, 19.810876], [2.934486, 7.240595, 13.800006], [2.934486, 7.240595, 16.805441], [2.934486, 7.240595, 19.810876]]}, "structure_after_relaxing_A": {"symbols": ["O", "O", "O", "O", "O", "O", "O", "O", "O", "O", "O", "O", "O", "O", "O", "O", "O", "O", "O", "O", "O", "O", "O", "O", "O", "O", "O", "O", "O", "O", "O", "O", "O", "O", "O", "O", "O", "O", "O", "O", "O", "O", "In", "In", "In", "In", "Ga", "Ga", "Ga", "Ga", "Ga", "Ga", "Al", "Al", "Al", "Al", "Ga", "Ga", "Ga", "Ga", "Ga", "Ga", "Ga", "Ga", "Ga", "Ga", "Ga", "Ga", "Ga", "Ga", "O", "O", "O", "O", "O", "O", "O", "O", "O", "O", "O", "O", "O", "O", "O", "O", "O", "O", "O", "O", "O", "O", "O", "O", "O", "O", "O", "O", "O", "O", "O", "O", "O", "O", "O", "O", "O", "O", "O", "O", "O", "O", "In", "In", "In", "Al", "Al", "Al", "Al", "Al", "Al", "Al", "Al", "Al", "Al", "Al", "Ga", "Ga", "Ga", "Al", "Al", "Al", "Al", "Ga", "Ga", "Ga", "Ga", "Ga", "Ga", "Ga"], "cell": [[5.809, 0.0, 0.0], [-2.925066, 11.899769, 0.0], [0.0, 0.0, 21.313593]], "positions": [[0.145566, 1.785358, -0.044254], [0.117063, 1.800473, 3.074204], [0.108369, 1.820526, 6.168326], [0.149589, 1.779142, 9.312068], [2.702452, 1.896419, 3.0711], [2.705071, 1.898684, 6.168326], [2.691009, 1.884148, 9.310338], [0.09965, 6.059605, 0.02915], [0.100172, 5.999582, 3.091181], [0.097661, 5.990014, 6.168326], [0.103954, 5.990968, 9.240637], [2.890037, 6.203957, 3.07922], [2.887297, 6.192791, 6.168326], [2.886393, 6.196366, 9.243727], [0.090414, 9.863111, 0.018645], [0.152035, 9.880799, 3.08189], [0.155158, 9.88106, 6.168326], [0.15199, 9.882147, 9.250203], [2.656977, 9.942091, 3.077164], [2.656668, 9.942785, 6.168326], [2.665062, 9.941167, 9.25404], [1.362567, 11.849226, 1.549009], [1.370911, 11.841044, 4.626245], [1.376073, 11.850497, 7.713386], [1.473756, 3.820369, 1.552654], [1.487696, 3.821811, 4.626245], [1.479341, 3.810312, 7.707411], [1.456644, 3.761638, 10.768965], [4.374358, 3.961764, 1.548667], [4.365185, 3.966412, 4.626245], [4.363454, 3.947572, 7.714201], [-1.224172, 7.989541, 1.49476], [-1.253187, 8.006634, 4.626245], [-1.253059, 8.004245, 7.710403], [-1.226482, 7.987279, 10.826496], [1.307211, 8.135706, 1.486023], [1.317648, 8.125497, 4.626245], [1.315966, 8.129991, 7.71425], [-1.464911, 11.722784, 1.484497], [-1.466552, 11.758752, 4.626245], [-1.462802, 11.759629, 7.715351], [-1.463692, 11.770436, 10.837679], [2.972752, 4.064854, 0.023794], [2.985013, 4.069247, 3.082743], [2.988538, 4.06399, 6.168326], [2.971101, 4.061478, 9.24643], [-0.073288, 7.927548, 3.070681], [-0.062183, 7.920304, 6.168326], [-0.071464, 7.923728, 9.259672], [1.281914, 1.754688, 1.525125], [1.283253, 1.776055, 4.626245], [1.273037, 1.770874, 7.726412], [1.505597, 10.022185, 1.529128], [1.506962, 10.015277, 4.626245], [1.506605, 10.019378, 7.715216], [1.505502, 10.021615, 10.790449], [4.314377, 0.966455, 0.018846], [4.301273, 0.947977, 3.089755], [4.30332, 0.946083, 6.168326], [4.313184, 0.96373, 9.251206], [-1.504941, 10.771158, 3.065444], [-1.503131, 10.758053, 6.168326], [-1.50125, 10.783286, 9.277765], [0.040815, 5.001101, 1.539326], [0.044103, 4.976214, 4.626245], [0.036021, 4.972993, 7.707115], [2.928077, 7.219392, 1.544529], [2.921489, 7.195474, 4.626245], [2.918374, 7.202702, 7.704789], [2.92787, 7.215584, 10.774091], [0.175216, 1.773351, 12.298824], [0.178785, 1.755214, 15.302723], [0.178979, 1.754223, 18.306066], [2.677685, 1.878229, 12.299755], [2.671347, 1.874483, 15.302723], [2.673032, 1.875185, 18.307053], [2.690425, 1.887426, -0.040896], [0.101286, 6.049106, 12.280672], [0.100165, 6.05882, 15.302723], [0.104118, 6.059538, 18.31268], [2.874324, 6.179534, 12.288194], [2.87577, 6.191707, 15.302723], [2.878876, 6.198635, 18.315467], [2.877535, 6.187606, 0.026592], [0.089823, 9.865759, 12.292286], [0.088729, 9.864299, 15.302723], [0.087519, 9.860778, 18.313642], [2.704529, 9.990773, 12.294372], [2.702485, 9.982857, 15.302723], [2.702157, 9.982508, 18.31128], [2.696437, 9.989202, 0.015665], [1.359108, 11.838976, 10.771267], [1.350417, 11.849442, 13.793058], [1.348339, 11.846239, 16.805441], [1.345147, 11.837041, 19.819168], [1.445132, 3.764551, 13.793689], [1.440109, 3.761839, 16.805441], [1.450968, 3.774144, 19.823113], [4.366686, 3.957328, 10.769304], [4.374086, 3.954101, 13.798465], [4.373211, 3.946846, 16.805441], [4.375246, 3.973411, 19.819702], [-1.200395, 7.973567, 13.798893], [-1.20286, 7.980113, 16.805441], [-1.198495, 7.97696, 19.822317], [1.307258, 8.131942, 10.835027], [1.294519, 8.135737, 13.799552], [1.291338, 8.136985, 16.805441], [1.29586, 8.134144, 19.820498], [-1.464783, 11.734709, 13.804939], [-1.465114, 11.731685, 16.805441], [-1.466479, 11.728462, 19.813099], [2.964427, 4.058815, 12.286583], [2.954364, 4.066224, 15.302723], [2.958067, 4.071605, 18.314474], [-0.042683, 7.945469, 12.303552], [-0.051966, 7.949889, 15.302723], [-0.052346, 7.947772, 18.310962], [-0.042887, 7.948823, 0.009061], [1.315312, 1.744135, 10.79784], [1.311599, 1.725079, 13.800458], [1.311528, 1.721195, 16.805441], [1.319535, 1.724588, 19.800352], [1.503394, 10.031192, 13.798145], [1.49962, 10.028781, 16.805441], [1.502699, 10.023005, 19.817559], [4.327049, 0.982927, 12.280198], [4.322254, 0.987859, 15.302723], [4.323234, 0.982944, 18.315798], [-1.494772, 10.779152, 12.30842], [-1.497701, 10.780213, 15.302723], [-1.49796, 10.779633, 18.30785], [-1.498356, 10.763769, -0.006212], [0.046741, 4.972549, 10.780853], [0.043368, 4.992959, 13.795526], [0.039388, 4.991616, 16.805441], [0.050502, 5.001315, 19.825426], [2.936439, 7.231462, 13.791475], [2.934486, 7.240595, 16.805441], [2.939473, 7.232122, 19.830773]]}}, "run_times": ["r²SCAN relaxation of a strained layer in the DFT code, 2 runs (20 atoms): 32 to 48 s each on 16 vCPUs (AMD EPYC).", "r²SCAN bands and permittivity of a strained layer in the DFT code, 2 runs (20 atoms): 92 to 122 s each on 16 vCPUs (AMD EPYC).", "r²SCAN, HSE06, dielectric-dependent hybrid and spin–orbit levels of a strained layer in the DFT code, 2 runs (20 atoms): 103 to 115 s each on 16 vCPUs (AMD EPYC, Intel Xeon).", "r²SCAN relaxation of the superlattice (140 atoms): 178 s on 16 vCPUs (AMD EPYC)."]}